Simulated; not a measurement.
{"property": "how strain changes a hop's barrier", "host": "4H-SiC", "formula": "SiC", "defect": "an interstitial Ni", "symbol": "Ni_i", "method": "Plane-wave PAW DFT, in a supercell of 160 sites with one k-point away from Γ, Gaussian smearing of 0.01 eV and no symmetry, at 0 K and without vibrations, dispersion or spin–orbit coupling. The starts are the lowest form and the highest saddle of the lowest path for long-range travel that a search with elastic bands had found in r²SCAN, without strain and with an older build. r²SCAN relaxed the atoms to 0.005 eV/Å without strain, and to 0.01 at each strain of the series. The saddle, to twice those forces, came from a minimum-mode search that tested its curvature and order once but not its ends, and was mostly followed by relaxations across that mode and our own Newton steps along it. HSE06 and PBEsol each moved the atoms again, without strain. Each method has its own lattice and elastic constants, and its cutoff's middle is 570 eV in r²SCAN, 390 eV in HSE06 and 390 eV in PBEsol. Each relaxed cell was searched for lower electronic states. A strained one starts from the unstrained structure and magnetic order, so another form may come lower under strain. Dipoles come from the stress less the perfect supercell's, averaged over the defect's own symmetry.", "known_error": "This kind missed its check against measurements. The main methods missed five measured migration volumes, all small, by 93% of their mean size on average. Only one was in a host with a gap, germanium, where r²SCAN has the right sign but over twice the size. No saddle's anisotropy was checked. A migration volume can depend on the supercell's size, mostly in oxides and Ge. In r²SCAN a larger supercell changed 13 of 77 migration volumes by over 10% and 0.5 Å³, with a median of 19% among those. Ten of them were among the 32 in oxides, and two among the five in Ge.", "definitions": "Strain and stress are positive in tension. The conventional cell's a lies along x and its b in the plane of x and y, and tensors are listed as xx, yy, zz, yz, xz and xy. The elastic dipole is minus the formation energy's slope in the strain, with the atoms' chemical potentials fixed. The relaxation volume is that energy's slope in the pressure, where 1 Å³ is 6.24 meV/GPa. It's the crystal's change of volume at a fixed number of sites. An atom's listed neighbours are only its nearest, and may leave out bonds that are over about a tenth longer. The barrier is the saddle's energy over the lowest form's, which needn't lie beside it, and leaves out the defect's formation. The migration dipole is the saddle's less the mean over the lowest form's orientations, and a positive migration volume means that pressure raises the barrier. Under biaxial strain the crystal is a film on the named plane with a free face, and under uniaxial stress a bar along the named direction with free sides, both by linear elasticity. Slopes are for the printed orientation under each equivalent plane or direction. The series takes at each sign the one that lowers the energy most, as if the defect could turn, and does so for the form and the saddle separately, so it gives the easiest copy of this hop, which needn't be enough for long-range travel. The barrier's slopes hold only while a strain splits the lowest form's orientations by less than kT.", "notes": ["This charge needn't be the stable one at a given Fermi level.", "Without strain, one such path runs only within one plane, or any equivalent one, and the search found none as low that spreads further.", "At a biaxial strain of +2% in r²SCAN, the saddle may have changed its form, as an atom moved 0.26 Å and its energy is 34 meV lower than the stresses account for."], "host_crystal": {"space_group": "P6_3mc", "a_b_c_Å": {"r²SCAN": [3.078, 3.078, 10.077], "HSE06": [3.073, 3.073, 10.056], "PBEsol": [3.078, 3.078, 10.075]}, "volume_per_atom_Å3": {"r²SCAN": 10.33, "HSE06": 10.28, "PBEsol": 10.33}, "bulk_modulus_GPa": {"r²SCAN": 227, "HSE06": 233, "PBEsol": 222}, "elastic_constants_in_r²SCAN_GPa": {"C11": 525, "C12": 108, "C13": 51, "C33": 573, "C44": 172, "C66": 208}, "band_gap_eV": {"r²SCAN": 2.61, "HSE06": 3.15, "PBEsol": 2.12}, "gap_under_pressure_meV_per_GPa": {"r²SCAN": 2.3, "HSE06": 2.4, "PBEsol": 1.1}}, "lowest_form": {"charge": 0, "net_spin_μB": 0, "structure_in_r²SCAN": {"point_group_within_0.1_Å": "3m", "in_words": "One Ni lies between the sites, with 4 C at 1.98 to 2.00 Å and 6 Si at 2.25 to 2.27 Å.", "nearest_atoms_Å": ["Ni 0.00 0.00 0.00", "C 1.62 0.94 0.64", "C -0.01 -1.87 0.64", "C -1.63 0.93 0.64", "C -0.01 0.00 -2.00", "Si 1.59 -0.92 1.29", "Si -1.60 -0.92 1.29", "Si 0.00 1.84 1.29", "Si 1.59 0.92 -1.33", "Si -0.01 -1.84 -1.33", "Si -1.60 0.92 -1.33"]}, "Bader_charges_and_volumes_in_r²SCAN": "Ni -0.08 e and 9.5 Å³; the perfect host's C -2.89 e and 16.5 Å³; the perfect host's Si +2.89 e and 4.2 Å³", "elastic_dipole_eV": {"r²SCAN": [12.2, 12.2, 12.2, 0.0, 0.0, 0.0], "HSE06": [12.2, 12.2, 12.1, 0.0, 0.0, 0.0], "PBEsol": [11.8, 11.8, 11.8, 0.0, 0.0, 0.0]}, "relaxation_volume_Å3": {"r²SCAN": 8.6, "HSE06": 8.4, "PBEsol": 8.5}}, "saddle": {"charge": 0, "net_spin_μB": 0, "structure_in_r²SCAN": {"point_group_within_0.1_Å": "m", "in_words": "One Ni lies between the sites, with 3 C at 1.86 to 1.95 Å and 3 Si at 2.00 to 2.02 Å.", "nearest_atoms_Å": ["Ni 0.00 0.00 0.00", "C 0.64 0.37 -1.71", "C 0.63 -1.51 1.06", "C -0.99 1.29 1.06", "Si 0.71 0.41 1.83", "Si 0.65 -1.60 -1.05", "Si -1.06 1.36 -1.06"]}, "Bader_charges_and_volumes_in_r²SCAN": "Ni -0.60 e and 10.8 Å³", "elastic_dipole_eV": {"r²SCAN": [14.1, 18.0, 25.6, 0.4, 0.7, -3.4], "HSE06": [13.4, 17.4, 26.4, 0.3, 0.6, -3.4], "PBEsol": [13.4, 17.3, 24.1, 0.4, 0.7, -3.3]}, "relaxation_volume_Å3": {"r²SCAN": 13.6, "HSE06": 13.2, "PBEsol": 13.2}}, "hop": {"largest_moves_between_its_ends": "Ni by (1.5, 0.9, -0.7) Å", "barrier_eV": {"r²SCAN": 1.8, "HSE06": 1.81, "PBEsol": 1.82}, "migration_dipole_eV": {"r²SCAN": [1.9, 5.8, 13.5, 0.4, 0.7, -3.4], "HSE06": [1.3, 5.2, 14.3, 0.3, 0.6, -3.4], "PBEsol": [1.7, 5.5, 12.3, 0.4, 0.7, -3.3]}, "migration_volume_Å3": {"r²SCAN": 5.0, "HSE06": 4.8, "PBEsol": 4.7}, "slopes_of_the_barrier": {"meV_per_%_of_biaxial_strain": {"(0 0 1)": {"r²SCAN": -52, "HSE06": -36, "PBEsol": -46}}, "meV_per_%_of_strain_under_uniaxial_stress": {"[1 0 0], [1 1 0]": {"r²SCAN": 2, "HSE06": 10, "PBEsol": 6}, "[0 1 0]": {"r²SCAN": -68, "HSE06": -62, "PBEsol": -65}}}, "classical_rates_with_an_assumed_prefactor_of_1e13_per_s": {"at_400_°C": {"log10_of_hops_per_s": {"r²SCAN": -0.5, "HSE06": -0.5, "PBEsol": -0.7}, "factor_at_1_GPa_of_pressure": {"r²SCAN": 0.58, "HSE06": 0.6, "PBEsol": 0.6}, "range_of_the_methods_in_decades": 0.2}, "at_1000_°C": {"log10_of_hops_per_s": {"r²SCAN": 5.9, "HSE06": 5.8, "PBEsol": 5.8}, "factor_at_1_GPa_of_pressure": {"r²SCAN": 0.75, "HSE06": 0.76, "PBEsol": 0.76}, "range_of_the_methods_in_decades": 0.1}}}, "agreement_of_the_methods": "Each of the defect's volumes and slopes has 3 methods. Of the 6 that aren't close to zero, they agree on every sign, and their range is a median 7% of the largest size.", "series_in_r²SCAN": {"hydrostatic_pressure": {"volume_change_%": [-1.5, 0.0, 1.5], "pressure_GPa": [3.51, 0.0, -3.3], "lowest_form": {"change_in_formation_energy_meV": [188, 0, -178], "mean_distance_from_Ni_to_its_4_nearest_C_Å": [1.973, 1.982, 1.991]}, "saddle": {"change_in_formation_energy_meV": [295, 0, -284], "mean_distance_from_Ni_to_its_3_nearest_C_Å": [1.909, 1.918, 1.927]}, "barrier_eV": [1.906, 1.799, 1.694]}, "biaxial_strain_on_(0 0 1)": {"strain_%": [-2.0, -1.0, 0.0, 1.0, 2.0], "stress_GPa": [-13.58, -6.51, 0.0, 5.98, 11.45], "volume_change_per_unit_strain": 1.82, "lowest_form": {"change_in_formation_energy_meV": [457, 226, 0, -220, -434], "mean_distance_from_Ni_to_its_4_nearest_C_Å": [1.961, 1.972, 1.982, 1.993, 2.005]}, "saddle": {"change_in_formation_energy_meV": [558, 278, 0, -270, -618], "mean_distance_from_Ni_to_its_3_nearest_C_Å": [1.912, 1.913, 1.918, 1.926, 1.965]}, "barrier_eV": [1.9, 1.851, 1.799, 1.749, 1.615]}, "uniaxial_stress_along_[1 0 0]_unless_another_is_named": {"strain_%": [-1.0, 0.0, 1.0], "stress_GPa": [-5.12, 0.0, 4.86], "volume_change_per_unit_strain": 0.73, "lowest_form": {"change_in_formation_energy_meV": [88, 0, -89], "mean_distance_from_Ni_to_its_4_nearest_C_Å": [1.978, 1.982, 1.987]}, "saddle": {"direction": ["[1 0 0]", null, "[0 1 0]"], "change_in_formation_energy_meV": [81, 0, -154], "mean_distance_from_Ni_to_its_3_nearest_C_Å": [1.918, 1.918, 1.924]}, "barrier_eV": [1.792, 1.799, 1.734]}}, "run_times": ["r²SCAN relaxation and search for lower states of the perfect supercell, in the DFT code (160 atoms): 89 s on 8 vCPUs (AMD EPYC).", "r²SCAN relaxation and search for lower states, in the DFT code (161 atoms): 203 s on 8 vCPUs (AMD EPYC).", "r²SCAN relaxations and searches for lower states under strain of the perfect supercell, in the DFT code, 4 runs (160 atoms): 114 to 222 s each on 8 vCPUs (AMD EPYC).", "r²SCAN relaxations and searches for lower states under strain, in the DFT code (161 atoms): 1,383 s on 8 vCPUs (Intel Xeon).", "r²SCAN saddle search and search for lower states, in the DFT code (161 atoms): 794 s on 8 vCPUs (Intel Xeon).", "r²SCAN saddle searches and searches for lower states under strain, in the DFT code (161 atoms): 4,200 s on 8 vCPUs (Intel Xeon).", "HSE06 relaxation and search for lower states of the perfect supercell, in the DFT code (160 atoms): 23 s on one H100.", "HSE06 relaxation and search for lower states, in the DFT code (161 atoms): 19 s on one H200.", "HSE06 saddle search and search for lower states, in the DFT code (161 atoms): 25 s on one H200.", "PBEsol relaxation and search for lower states of the perfect supercell, in the DFT code (160 atoms): 33 s on 8 vCPUs (AMD EPYC).", "PBEsol relaxation and search for lower states, in the DFT code (161 atoms): 40 s on 8 vCPUs (AMD EPYC).", "PBEsol saddle search and search for lower states, in the DFT code (161 atoms): 47 s on 8 vCPUs (AMD EPYC)."]}